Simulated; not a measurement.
{"formula": "AlN", "space_group": "Fm-3m", "property": "point defect", "of": {"defect": "S on N's site"}, "method": {"name": "r²SCAN supercell at one k-point, searched from several starting structures in PBEsol, corrected for its size, and set against HSE06's band edges", "program": "VASP 6.6.1, with our DFT code for the band edges and the permittivity, and pydefect 0.10.1 for the correction", "known_error": "Twenty donors' levels were 0.15 eV from measured ones on average, but the seven deeper than 0.1 eV were 0.4 off and the worst 1.4; formation energies were 0.5 eV off for Schottky and Frenkel pairs, nearly all in halides, and a like calculation of neutral oxygen vacancies was 0.8 eV off."}, "notes": ["Aligned by the mean electrostatic potential, HSE06's valence-band top lies 0.67 eV below r²SCAN's, and its conduction-band bottom 0.14 eV below r²SCAN's, whose gap is 5.53 eV with the supercell's settings. Unless it is said below, a deep level stays put while those edges move, so its depth changes by that edge's shift.", "N₂ is taken as no richer than at 1000 K and 1 bar, and all else is at 0 K.", "The remaining notes are on the crystal's structure and ground state.", "A real form can lie above another if it is made at high pressure or temperature. DFT can also misrank two forms, as r²SCAN puts rutile above anatase, and hcp Co above bcc.", "The gap in r²SCAN is typically 20 to 30% too narrow, by our tests."], "caution": "Some of these results are doubtful; see the notes after them.", "values": {"host_band_gap_eV": 6.06, "stable_charges": [1, 0, -1], "transition_levels": [{"charges": "+1/0", "above_valence_band_eV": 5.51, "below_conduction_band_eV": 0.54}, {"charges": "0/-1", "above_valence_band_eV": 5.96, "below_conduction_band_eV": 0.09}], "formation_energy_with_fermi_level_at_valence_band_top_eV": {"+1": 1.37, "0": 6.88, "-1": 12.85, "-2": 19.46}, "formation_energy_with_fermi_level_in_mid_gap_eV": 4.4, "growth_for_these_energies": {"favours_the_defect": "most", "chemical_potentials_from_elements_at_0_K_eV": {"S": -2.07, "N": -2.92}, "in_equilibrium_with": ["elemental Al", "solid Al₂S₃ from the Materials Project"]}, "unpaired_electrons": {"+1": 0, "0": 1, "-1": 2}, "capture_of_a_carrier": {"charge_before": 0, "captures": "hole", "zero_phonon_line_eV": 5.52, "relaxation_energy_eV": 0.5, "mean_phonon_energy_meV": 97, "huang_rhys_factor": 5.2, "classical_barrier_to_nonradiative_capture_eV": 12.51, "emission_peak_if_radiative_eV": 5.01, "emission_width_at_300_K_eV": 0.53}}, "structure": {"cell": {"a": 4.038}, "sites": [["Al", "4a", 0, 0, 0], ["N", "4b", 0.5, 0.5, 0.5]], "relaxed_in": "r²SCAN", "starting_structure": "a calculated one from the Materials Project"}, "ground_state": {"method": "r²SCAN", "program": "our DFT code", "energy_above_hull_meV_per_atom": 169, "magnetic_order": "none"}, "notes_on_the_results": {"notes": ["Charges from +1 to −3 were calculated, in a supercell of 78 atoms whose images lie 9.5 Å apart. There, at one mean-value k-point, away from Γ, VASP relaxed 18 defect structures with PBEsol, and then, with r²SCAN, the best at each charge that the defect held. A relaxation stops, often at its first step in the second functional, once it is predicted to gain under 4 meV more in the first or 8 meV in the second, and that gain is counted. One that runs out of steps may have up to 50 meV left. The size correction (after Kumagai and Oba) uses a static permittivity of 17.9.", "At a charge of +1, it has 6 Al at 2.21 Å, where N had 6 Al at 2.02 Å. At a charge of 0, with one unpaired electron and 54% of the atoms' spin on four Al, it has 6 Al at 2.20 Å, where N had 6 Al at 2.02 Å. At a charge of −1, with two unpaired electrons and 66% of the atoms' spin on six Al and one S, it has 6 Al at 2.20 Å, where N had 6 Al at 2.02 Å.", "At a charge of 0 the defect can capture a hole from the valence-band top, which frees 5.52 eV. The atoms then move, by 0.4 amu^½ Å in mass-weighted distance, and give 0.50 eV to phonons, so the emission peaks at 5.01 eV. Of that relaxation, 0.33 eV is the correction for the cell's size, mostly for the ions' polarisation beyond it. The motion and its forces are only those within the cell. By the forces that set off that motion, the phonons' mean energy is 97 meV, and so the Huang–Rhys factor is 5.2. That makes the band 0.52 eV wide at half its height in the cold, and 0.53 eV at 300 K. The two states' parabolas cross 12.5 eV up, which is the classical barrier to capture without light. Any error in HSE06's gap passes into these energies. Stiff modes rule the phonons' mean energy, so the Huang–Rhys factor is a lower bound. In our tests in GaN, this method's emission peaks were 0.15 to 0.9 eV too low.", "With the Fermi level at the valence-band top, the formation energy is 26.19 eV at a charge of −3. By these runs that charge is never stable, and in a larger cell the defect may not keep it.", "At a charge of −2, where it isn't stable, the last carriers may be the band's own, which only so small a cell holds near the defect. The level (0/−1) lies so near the conduction-band bottom that the charge −1 may not be stable. Each charge's spin was chosen at a k-point that splits degenerate levels, and in PBEsol unless another came close there, so a higher one may be the true one. Only the nearest neighbours are listed, so longer bonds may be left out. HSE06 often makes so wide a gap too narrow, by a few tenths of an eV or, in the widest, by over 2 eV, so levels may lie further from one edge or both than is given, and one just inside the true gap may be missed. The edges' error also passes into the formation energies of charged states, and of those with a shallow or localised carrier.", "The remaining notes are on the crystal's structure and ground state.", "The crystal lies 169 meV per atom above another structure of this formula, a measured one (COD 9008860) in space group P6_3mc."]}, "run_times": {"this_property": ["Our DFT code, r²SCAN single point (2 atoms, 8×8×8 k-mesh): 4 s on 4 vCPUs (Intel Xeon).", "Our DFT code, HSE06 single point with band energies (2 atoms, 7×7×7 k-mesh, bands at 1 k-point): 4 s on 16 vCPUs (AMD EPYC).", "Our DFT code, r²SCAN single point with band energies (2 atoms, 10×10×10 k-mesh, bands at 4 k-points): 2 s on 4 vCPUs (AMD EPYC).", "Our DFT code, r²SCAN DFPT Γ-point phonons, permittivity and Born charges with their ground state (2 atoms, 8×8×8 k-mesh, further k-points of its own for the field's response): 5 s on 4 vCPUs (AMD EPYC).", "pydefect, finite-size charge corrections, 26 runs: 2 to 3 s each on 4 vCPUs, summing to 65 s.", "Its runs, timed or not, include those on the perfect crystal, and any on an element, but not those behind its hull of competing phases."]}}